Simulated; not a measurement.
{"formula": "Sc2NiPd5", "space_group": "Pbam", "property": "Bader charges", "method": {"name": "r²SCAN, with Bader's analysis of the density", "program": "our DFT code", "known_error": "In our tests on over 100 crystals, our DFT code's and VASP's mean charges of an element differed by 0.01 e in the median, and by about 0.3 e at most, in perchlorates, where our DFT code's match a calculation with all the electrons."}, "notes": ["A Bader charge is not an oxidation state: in a salt it's usually smaller, and in an alloy it also counts how the atoms share the space.", "Our own script averages the atoms' charges, and gives any maximum of the density on a bond between two like atoms of a non-metal or metalloid to those atoms.", "Electrons between the atoms, as in an electride, count as an atom's unless the density has a maximum there.", "The remaining notes are on the crystal's structure and ground state.", "r²SCAN can give a metal moments that are too large, or that the real one lacks, and can choose the wrong order."], "structure": {"cell": {"a": 5.556, "b": 11.093, "c": 3.945}, "sites": [["Sc", "4g", 0.2369, 0.3734, 0], ["Ni", "2b", 0, 0, 0.5], ["Pd", "2d", 0, 0.5, 0.5], ["Pd", "4g", 0.2285, 0.1177, 0], ["Pd", "4h", 0.0201, 0.7538, 0.5]], "relaxed_in": "r²SCAN", "starting_structure": "a calculated one from the Alexandria database"}, "values": {"mean_charges_e": {"Sc": 1.64, "Ni": -0.13, "Pd": -0.63}, "mean_basin_volumes_Å3": {"Sc": 9.8, "Ni": 13.3, "Pd": 17.7}}, "ground_state": {"method": "r²SCAN", "program": "our DFT code", "energy_above_hull_meV_per_atom": 14, "magnetic_order": "ferromagnetic"}, "run_times": {"this_property": ["Our DFT code, r²SCAN single point with Bader charges (16 atoms, 400 k-points, spin-polarised): 90 s on 16 vCPUs (Intel Xeon)."]}}